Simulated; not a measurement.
{"formula": "La3Rh4Al2", "space_group": "C2/m", "property": "orbital make-up of the electronic states", "method": {"name": "r²SCAN, with Löwdin's projections of the states", "program": "our DFT code", "known_error": "In our tests on 61 crystals, our DFT code and VASP agreed within 0.05 eV on a centre and 1 point on a share nine times in ten, but another choice of orbitals often changes a share by 10 to 60% of itself, and typically moves a centre by 0.1 eV, or by 0.3 for an early metal's d and 0.7 for a metal's p."}, "notes": ["Our DFT code projects the states on free atoms' orbitals, made orthogonal by Löwdin's method, and our own script averages over energy, so counts and shares are approximate.", "A shell's centre is the mean energy of the middle 80% of its filled states, over all its element's atoms, and its marks are the means around their 10% and 90% points. Its count includes its share of the bonds, so a formally empty shell has one too.", "Energies are from the Fermi level, and states are counted down to −12 eV, or −17 for La 5d and Al 3p. A shell may have gaps between its marks, so its centre is a mean and needn't be a level. Weight in a distant band can pull a mark far out, and the centre too.", "Densities of states are of both spins, and are converged to about 5%, except beside narrow peaks and in dips. Those at the Fermi level are averaged over about 0.1 eV, so beside a steep edge they take in its tail.", "The rest of the states lies in shells that aren't named, such as most elements' outer s, or in no orbital, as between the atoms. Most metals' empty p shells aren't projected on, so their neighbours' counts and shares take in part of that weight.", "The d shell of La is wide enough to take in part of the neighbours' states, so its weight in the filled states and at the Fermi level can be too high.", "The f shell of La is empty in the free atom, so its count is mixed in from other states, and its weight in the filled states and at the Fermi level depends much on the projection."], "structure": {"cell": {"a": 10.664, "b": 4.162, "c": 8.704, "beta": 98.04}, "sites": [["La", "2a", 0, 0, 0], ["La", "4i", 0.3813, 0, 0.6199], ["Rh", "4i", 0.0974, 0, 0.639], ["Rh", "4i", 0.2886, 0, 0.9085], ["Al", "4i", 0.3173, 0, 0.2064]], "relaxed_in": "r²SCAN", "starting_structure": "a calculated one from the Alexandria database"}, "values": {"filled_shells": {"La 5d": {"electrons_per_atom": 2.1, "centre_eV": -2.35, "lower_mark_eV": -4.9, "upper_mark_eV": -0.4}, "La 4f": {"electrons_per_atom": 0.2, "centre_eV": -1.89, "lower_mark_eV": -3.6, "upper_mark_eV": -0.4}, "Rh 4d": {"electrons_per_atom": 8.4, "centre_eV": -2.47, "lower_mark_eV": -3.9, "upper_mark_eV": -1.3}, "Al 3p": {"electrons_per_atom": 1.9, "centre_eV": -2.84, "lower_mark_eV": -4.5, "upper_mark_eV": -0.5}}, "states_at_the_fermi_level_per_eV_per_atom": 0.53, "mean_states_per_eV_per_atom_in_ranges_from_the_fermi_level": {"−1.5 to 0 eV": 0.74, "−0.3 to 0 eV": 0.52, "0 to 0.3 eV": 0.65, "0 to 1.5 eV": 0.73}, "shares_at_the_fermi_level_percent": {"La 5d": 38, "Rh 4d": 24, "Al 3p": 18, "La 4f": 4, "the rest": 16}, "states_at_the_fermi_level_per_eV_per_atom_of_its_element": {"La 5d": 0.61, "La 4f": 0.06, "Rh 4d": 0.29, "Al 3p": 0.42}}, "ground_state": {"method": "r²SCAN", "program": "our DFT code", "energy_above_hull_meV_per_atom": 60, "magnetic_order": "none"}, "notes_on_the_results": {"notes": ["Within 1.5 eV of the Fermi level the density of states, per eV and atom and averaged over about 0.1 eV, is highest (1.69) at −1.40 eV. Within 1.5 eV of the Fermi level it is lowest (0.43) at −0.95 eV."]}, "run_times": {"this_property": ["Our DFT code, r²SCAN single point with density of states (9 atoms, 324 k-points, 2,312-point k-mesh for the density of states): 42 s on 16 vCPUs (AMD EPYC)."]}}